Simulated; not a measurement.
{"formula": "Mg5NiCu4", "space_group": "P4/mmm", "property": "Bader charges", "method": {"name": "r²SCAN, with Bader's analysis of the density", "program": "our DFT code", "known_error": "In our tests on over 100 crystals, our DFT code's and VASP's mean charges of an element differed by 0.01 e in the median, and by about 0.3 e at most, in perchlorates, where our DFT code's match a calculation with all the electrons."}, "notes": ["Sites are numbered by element in the order of the structure's list, and are given only where an element's atoms differ by 0.05 e or more.", "A Bader charge is not an oxidation state: in a salt it's usually smaller, and in an alloy it also counts how the atoms share the space.", "Our own script averages the atoms' charges, and gives any maximum of the density on a bond between two like atoms of a non-metal or metalloid to those atoms.", "Electrons between the atoms, as in an electride, count as an atom's unless the density has a maximum there."], "caution": "The crystal's structure or ground state is in some doubt; see the notes after the results.", "values": {"mean_charges_e": {"Mg": 1.55, "Ni": -1.69, "Cu": -1.52}, "charges_of_unlike_sites_e": {"Cu1": -1.55, "Cu2": -1.49}, "mean_basin_volumes_Å3": {"Mg": 5.7, "Ni": 23.6, "Cu": 24.2}}, "structure": {"cell": {"a": 3.086, "c": 15.633}, "sites": [["Mg", "1a", 0, 0, 0], ["Mg", "2g", 0, 0, 0.2024], ["Mg", "2g", 0, 0, 0.4054], ["Ni", "1d", 0.5, 0.5, 0.5], ["Cu", "2h", 0.5, 0.5, 0.1008], ["Cu", "2h", 0.5, 0.5, 0.305]], "relaxed_in": "r²SCAN", "starting_structure": "a calculated one from the Alexandria database"}, "ground_state": {"method": "r²SCAN", "program": "our DFT code", "energy_above_hull_meV_per_atom": 58, "magnetic_order": "ferromagnetic", "kind_of_order_is_decided_in_this_method": false}, "notes_on_the_results": {"notes": ["The remaining notes are on the crystal's structure and ground state.", "The magnetic order is undecided, since the lowest states are too close to rank with confidence. DFT often gives a metal weak moments that the real one lacks, so this one's may not be real."]}, "run_times": {"this_property": ["Our DFT code, r²SCAN single point with Bader charges (10 atoms, 576 k-points, spin-polarised): 93 s on 4 vCPUs (AMD EPYC)."]}}